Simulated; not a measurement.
{"formula": "V2MnFeIr2Al2", "space_group": "P-4m2", "property": "orbital make-up of the electronic states", "method": {"name": "r²SCAN, with Löwdin's projections of the states", "program": "our DFT code", "known_error": "In our tests on 61 crystals, our DFT code and VASP agreed within 0.05 eV on a centre and 1 point on a share nine times in ten, but another choice of orbitals often changes a share by 10 to 60% of itself, and typically moves a centre by 0.1 eV, or by 0.3 for an early metal's d and 0.7 for a metal's p."}, "notes": ["Our DFT code projects the states on free atoms' orbitals, made orthogonal by Löwdin's method, and our own script averages over energy, so counts and shares are approximate.", "A shell's centre is the mean energy of the middle 80% of its filled states, over all its element's atoms, and its marks are the means around their 10% and 90% points. Its count includes its share of the bonds, so a formally empty shell has one too.", "Energies are from the Fermi level, and states are counted down to −12 eV, or −17 for V 3d and Al 3p. A shell may have gaps between its marks, so its centre is a mean and needn't be a level. Weight in a distant band can pull a mark far out, and the centre too.", "Densities of states are of both spins, and are converged to about 5%, except beside narrow peaks and in dips. Those at the Fermi level are averaged over about 0.1 eV, so beside a steep edge they take in its tail.", "The rest of the states lies in shells that aren't named, such as most elements' outer s, or in no orbital, as between the atoms. Most metals' empty p shells aren't projected on, so their neighbours' counts and shares take in part of that weight.", "These states are calculated without spin–orbit coupling, which would split Ir 5d.", "The remaining notes are on the crystal's structure and ground state.", "r²SCAN puts the magnetic metals Cr, Fe and Co too low in energy beside many of their compounds, so one that has been made can seem unstable, most of all where that element is among its competing phases.", "r²SCAN can give a metal moments that are too large, or that the real one lacks, and can choose the wrong order."], "structure": {"cell": {"a": 4.173, "c": 5.895}, "sites": [["V", "2g", 0, 0.5, 0.2484], ["Mn", "1a", 0, 0, 0], ["Fe", "1c", 0.5, 0.5, 0.5], ["Ir", "1b", 0.5, 0.5, 0], ["Ir", "1d", 0, 0, 0.5], ["Al", "2g", 0, 0.5, 0.7499]], "relaxed_in": "r²SCAN", "starting_structure": "a calculated one from the Open Quantum Materials Database"}, "values": {"filled_shells": {"V 3d": {"electrons_per_atom": 3.8, "centre_eV": -2.83, "lower_mark_eV": -5.5, "upper_mark_eV": -1.0}, "Mn 3d": {"electrons_per_atom": 6.1, "centre_eV": -1.63, "lower_mark_eV": -4.2, "upper_mark_eV": -0.7}, "Fe 3d": {"electrons_per_atom": 6.9, "centre_eV": -2.1, "lower_mark_eV": -4.4, "upper_mark_eV": -0.6}, "Ir 5d": {"electrons_per_atom": 8.0, "centre_eV": -4.12, "lower_mark_eV": -5.8, "upper_mark_eV": -1.8}, "Al 3p": {"electrons_per_atom": 2.5, "centre_eV": -4.18, "lower_mark_eV": -7.0, "upper_mark_eV": -1.5}}, "states_at_the_fermi_level_per_eV_per_atom": 0.23, "mean_states_per_eV_per_atom_in_ranges_from_the_fermi_level": {"−1.5 to 0 eV": 0.78, "−0.3 to 0 eV": 0.25, "0 to 0.3 eV": 0.31, "0 to 1.5 eV": 1.22}, "shares_at_the_fermi_level_percent": {"V 3d": 47, "Fe 3d": 19, "Ir 5d": 15, "Mn 3d": 10, "Al 3p": 5, "the rest": 5}, "states_at_the_fermi_level_per_eV_per_atom_of_its_element": {"V 3d": 0.43, "Mn 3d": 0.18, "Fe 3d": 0.35, "Ir 5d": 0.14, "Al 3p": 0.049}}, "ground_state": {"method": "r²SCAN", "program": "our DFT code", "energy_above_hull_meV_per_atom": 49, "magnetic_order": "antiferromagnetic"}, "notes_on_the_results": {"notes": ["Within 1.5 eV of the Fermi level the density of states, per eV and atom and averaged over about 0.1 eV, is highest (2.36) at +1.20 eV. Within 1.5 eV of the Fermi level it is lowest (0.20) at −0.05 eV."]}, "run_times": {"this_property": ["Our DFT code, r²SCAN single point with density of states (16 atoms, 6×6×6 k-mesh, 11×11×11 k-mesh for the density of states, spin-polarised): 2.1 min on 16 vCPUs (AMD EPYC)."]}}